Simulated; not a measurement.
{"material": "amorphous Hf₀.₈Ba₀.₂O₁.₈ on GaN", "family": "amorphous insulators on GaN and silicon carbide", "design": {"channel": "GaN", "host": "Hf", "guest": "Ba", "share": 0.2, "nitrogen": 0}, "what": "one periodic stack of amorphous Hf₀.₈Ba₀.₂O₁.₈ and GaN(0001), with two interfaces", "formula": "Ba7Ga120Hf28H18N120O72", "method": "Quenched from the melt with the learned potential PET-MAD, and partly relaxed in r²SCAN with the channel's inner planes held. The barriers use this stack's line-up, HSE06 edges for the channel, and dielectric-dependent PBE0 edges for the vibrating glass. The channel is two mirrored halves, whose backs are capped with hydrogen and face each other across a gap.", "check_against_measurements": {"summary": "Barriers for holes were compared with 18 photoemission values from three groups, mostly of simple oxides on GaN. A change of insulator within one group's values was 0.63 eV off, against 1.03 eV for predicting no change, but among the metal oxides alone it was hardly better than predicting no change. Barriers for electrons failed the same check (1.6 eV off, no better than no change), and oxynitrides, the interface's own dipole and the other properties are unchecked.", "properties": {"barrier for holes": {"bar": "missed, with an error in a change of 0.63 eV, where 0.5 was allowed and predicting no change gives 1.03", "least_change_taken_as_resolved": "0.65 eV"}}, "failed": {"barrier for electrons": "an error in a change of 1.63 eV, against a bar of 0.50 and 1.60 for predicting no change"}}, "known_limit": "Against 12 measured cases on GaN and SiC, ten of this method's conduction edges were within about 0.8 eV, as often high as low. MgO's was about 3 eV too low, and that of an oxide of Al and Ti 1.5 eV too high. So a change in the barrier for electrons between insulators was no better than predicting none.", "caveats": ["By our own rule, a cell is partly crystallised if its cations' strongest Bragg peak is over half a perfect crystal's. Glassy ones have 0.15 to 0.4 of it, and some lie between.", "The hybrid's gaps of these glasses can miss those of real films by about 2 eV either way. Silica's is 9.9 eV against a measured 8.9 (Afanas'ev and Stesmans, 2000), and MgO's barriers on GaN are 2.3 eV for holes and 0.1 for electrons, against a measured 1.2 and 2.8 (Supardan and colleagues, 2019)."], "against_photoemission": "This very pair wasn't compared. In the check's HfO₂ on GaN, the barrier for holes is 0.31 eV above the median of 2 series of measurements (whose values span 1.3 eV). This design may miss by another amount.", "quench_ps": 13.8, "partly_crystallised": false, "strongest_bragg_peak_of_the_cations": 0.335, "barriers_ev": {"electrons": 2.046, "holes": 0.957}, "r2scan_gap_at_one_k_point_ev": 2.43, "largest_force_left_ev_angstrom": 0.115, "structure_from_learned_potential": {"lattice_angstrom": [[9.567, 5.524, 0.0], [-9.567, 5.524, 0.0], [0.0, 0.0, 45.034]], "sites_fractional": [["Ga", 0.0027, 0.4961, 0.6222], ["Ga", 0.172, 0.8326, 0.6245], ["Ga", 0.0043, 0.9987, 0.6203], ["Ga", 0.169, 0.3328, 0.6222], ["Ga", 0.3361, 0.6623, 0.6217], ["Ga", 0.3354, 0.166, 0.6213], ["Ga", 0.5031, 0.5001, 0.6232], ["Ga", 0.6698, 0.8298, 0.6257], ["Ga", 0.503, 0.9998, 0.6221], ["Ga", 0.6692, 0.3321, 0.6217], ["Ga", 0.8351, 0.6664, 0.6242], ["Ga", 0.8339, 0.1622, 0.622], ["N", 0.1692, 0.6647, 0.6093], ["N", 0.3355, 0.9982, 0.6084], ["N", 0.1701, 0.1683, 0.6077], ["N", 0.3368, 0.4977, 0.6082], ["N", 0.5044, 0.8314, 0.6095], ["N", 0.5035, 0.3349, 0.6083], ["N", 0.6689, 0.6661, 0.6095], ["N", 0.8324, 0.995, 0.6086], ["N", 0.669, 0.1654, 0.6083], ["N", 0.8367, 0.5003, 0.6088], ["N", 0.0043, 0.8289, 0.6091], ["N", 0.0002, 0.329, 0.6082], ["Ga", 0.1669, 0.6668, 0.5655], ["Ga", 0.3332, 0.9993, 0.5652], ["Ga", 0.1673, 0.1674, 0.5648], ["Ga", 0.3341, 0.4996, 0.565], ["Ga", 0.5015, 0.8331, 0.5657], ["Ga", 0.5006, 0.3341, 0.5651], ["Ga", 0.6671, 0.667, 0.5659], ["Ga", 0.8322, 0.9987, 0.5653], ["Ga", 0.667, 0.1666, 0.565], ["Ga", 0.8338, 0.5004, 0.5655], ["Ga", 0.0006, 0.8318, 0.5656], ["Ga", 0.9999, 0.3327, 0.5651], ["N", 0.0, 0.5, 0.5511], ["N", 0.1667, 0.8333, 0.5511], ["N", 0.0, 0.0, 0.5511], ["N", 0.1667, 0.3333, 0.5511], ["N", 0.3333, 0.6667, 0.5511], ["N", 0.3333, 0.1667, 0.5511], ["N", 0.5, 0.5, 0.5511], ["N", 0.6667, 0.8333, 0.5511], ["N", 0.5, 0.0, 0.5511], ["N", 0.6667, 0.3333, 0.5511], ["N", 0.8333, 0.6667, 0.5511], ["N", 0.8333, 0.1667, 0.5511], ["Ga", 0.0, 0.5, 0.5077], ["Ga", 0.1667, 0.8333, 0.5077], ["Ga", 0.0, 0.0, 0.5077], ["Ga", 0.1667, 0.3333, 0.5077], ["Ga", 0.3333, 0.6667, 0.5077], ["Ga", 0.3333, 0.1667, 0.5077], ["Ga", 0.5, 0.5, 0.5077], ["Ga", 0.6667, 0.8333, 0.5077], ["Ga", 0.5, 0.0, 0.5077], ["Ga", 0.6667, 0.3333, 0.5077], ["Ga", 0.8333, 0.6667, 0.5077], ["Ga", 0.8333, 0.1667, 0.5077], ["N", 0.1667, 0.6667, 0.4935], ["N", 0.3333, 1.0, 0.4935], ["N", 0.1667, 0.1667, 0.4935], ["N", 0.3333, 0.5, 0.4935], ["N", 0.5, 0.8333, 0.4935], ["N", 0.5, 0.3333, 0.4935], ["N", 0.6667, 0.6667, 0.4935], ["N", 0.8333, 1.0, 0.4935], ["N", 0.6667, 0.1667, 0.4935], ["N", 0.8333, 0.5, 0.4935], ["N", 0.0, 0.8333, 0.4935], ["N", 1.0, 0.3333, 0.4935], ["Ga", 0.1667, 0.6667, 0.45], ["Ga", 0.3333, 1.0, 0.45], ["Ga", 0.1667, 0.1667, 0.45], ["Ga", 0.3333, 0.5, 0.45], ["Ga", 0.5, 0.8333, 0.45], ["Ga", 0.5, 0.3333, 0.45], ["Ga", 0.6667, 0.6667, 0.45], ["Ga", 0.8333, 1.0, 0.45], ["Ga", 0.6667, 0.1667, 0.45], ["Ga", 0.8333, 0.5, 0.45], ["Ga", 0.0, 0.8333, 0.45], ["Ga", 1.0, 0.3333, 0.45], ["N", 0.0, 0.5, 0.4358], ["N", 0.1667, 0.8333, 0.4358], ["N", 0.0, 0.0, 0.4358], ["N", 0.1667, 0.3333, 0.4358], ["N", 0.3333, 0.6667, 0.4358], ["N", 0.3333, 0.1667, 0.4358], ["N", 0.5, 0.5, 0.4358], ["N", 0.6667, 0.8333, 0.4358], ["N", 0.5, 0.0, 0.4358], ["N", 0.6667, 0.3333, 0.4358], ["N", 0.8333, 0.6667, 0.4358], ["N", 0.8333, 0.1667, 0.4358], ["Ga", 0.0, 0.5, 0.3923], ["Ga", 0.1667, 0.8333, 0.3923], ["Ga", 0.0, 0.0, 0.3923], ["Ga", 0.1667, 0.3333, 0.3923], ["Ga", 0.3333, 0.6667, 0.3923], ["Ga", 0.3333, 0.1667, 0.3923], ["Ga", 0.5, 0.5, 0.3923], ["Ga", 0.6667, 0.8333, 0.3923], ["Ga", 0.5, 0.0, 0.3923], ["Ga", 0.6667, 0.3333, 0.3923], ["Ga", 0.8333, 0.6667, 0.3923], ["Ga", 0.8333, 0.1667, 0.3923], ["N", 0.1667, 0.6667, 0.3781], ["N", 0.3333, 1.0, 0.3781], ["N", 0.1667, 0.1667, 0.3781], ["N", 0.3333, 0.5, 0.3781], ["N", 0.5, 0.8333, 0.3781], ["N", 0.5, 0.3333, 0.3781], ["N", 0.6667, 0.6667, 0.3781], ["N", 0.8333, 1.0, 0.3781], ["N", 0.6667, 0.1667, 0.3781], ["N", 0.8333, 0.5, 0.3781], ["N", 0.0, 0.8333, 0.3781], ["N", 1.0, 0.3333, 0.3781], ["H", 0.3333, 1.0, 0.3555], ["H", 0.1667, 0.1667, 0.3555], ["H", 0.3333, 0.5, 0.3555], ["H", 0.5, 0.8333, 0.3555], ["H", 0.6667, 0.6667, 0.3555], ["H", 0.6667, 0.1667, 0.3555], ["H", 0.8333, 0.5, 0.3555], ["H", 0.0, 0.8333, 0.3555], ["H", 1.0, 0.3333, 0.3555], ["Ga", 0.9986, 0.5015, 0.0006], ["Ga", 0.1664, 0.8334, 0.9979], ["Ga", 0.9996, 0.0007, 0.9999], ["Ga", 0.1657, 0.3349, 0.9991], ["Ga", 0.3315, 0.669, 0.9996], ["Ga", 0.3301, 0.1672, 0.9963], ["Ga", 0.4982, 0.5042, 0.0001], ["Ga", 0.6673, 0.8352, 0.9981], ["Ga", 0.4987, 0.0022, 0.0076], ["Ga", 0.6649, 0.3397, 0.0015], ["Ga", 0.8382, 0.6758, 0.0033], ["Ga", 0.8315, 0.1699, 0.0002], ["N", 0.1661, 0.6684, 0.0139], ["N", 0.3322, 0.0033, 0.0138], ["N", 0.167, 0.1693, 0.0133], ["N", 0.3324, 0.5032, 0.0141], ["N", 0.4996, 0.8348, 0.0141], ["N", 0.4945, 0.3338, 0.0131], ["N", 0.6652, 0.6701, 0.0148], ["N", 0.8316, 0.002, 0.0132], ["N", 0.6647, 0.1713, 0.0149], ["N", 0.8338, 0.5036, 0.0152], ["N", 0.006, 0.8395, 0.0154], ["N", 0.9986, 0.3339, 0.0145], ["Ga", 0.1667, 0.6673, 0.0573], ["Ga", 0.3308, 0.0006, 0.0578], ["Ga", 0.167, 0.1673, 0.0568], ["Ga", 0.333, 0.5, 0.0574], ["Ga", 0.5001, 0.8315, 0.0582], ["Ga", 0.4981, 0.3328, 0.057], ["Ga", 0.666, 0.667, 0.0578], ["Ga", 0.8333, 0.9998, 0.057], ["Ga", 0.6682, 0.1687, 0.0587], ["Ga", 0.8341, 0.5007, 0.0582], ["Ga", 0.0016, 0.8348, 0.058], ["Ga", 0.0006, 0.3336, 0.0575], ["N", 0.0, 0.5, 0.0719], ["N", 0.1667, 0.8333, 0.0719], ["N", 0.0, 0.0, 0.0719], ["N", 0.1667, 0.3333, 0.0719], ["N", 0.3333, 0.6667, 0.0719], ["N", 0.3333, 0.1667, 0.0719], ["N", 0.5, 0.5, 0.0719], ["N", 0.6667, 0.8333, 0.0719], ["N", 0.5, 0.0, 0.0719], ["N", 0.6667, 0.3333, 0.0719], ["N", 0.8333, 0.6667, 0.0719], ["N", 0.8333, 0.1667, 0.0719], ["Ga", 0.0, 0.5, 0.1153], ["Ga", 0.1667, 0.8333, 0.1153], ["Ga", 0.0, 0.0, 0.1153], ["Ga", 0.1667, 0.3333, 0.1153], ["Ga", 0.3333, 0.6667, 0.1153], ["Ga", 0.3333, 0.1667, 0.1153], ["Ga", 0.5, 0.5, 0.1153], ["Ga", 0.6667, 0.8333, 0.1153], ["Ga", 0.5, 0.0, 0.1153], ["Ga", 0.6667, 0.3333, 0.1153], ["Ga", 0.8333, 0.6667, 0.1153], ["Ga", 0.8333, 0.1667, 0.1153], ["N", 0.1667, 0.6667, 0.1296], ["N", 0.3333, 1.0, 0.1296], ["N", 0.1667, 0.1667, 0.1296], ["N", 0.3333, 0.5, 0.1296], ["N", 0.5, 0.8333, 0.1296], ["N", 0.5, 0.3333, 0.1296], ["N", 0.6667, 0.6667, 0.1296], ["N", 0.8333, 1.0, 0.1296], ["N", 0.6667, 0.1667, 0.1296], ["N", 0.8333, 0.5, 0.1296], ["N", 0.0, 0.8333, 0.1296], ["N", 1.0, 0.3333, 0.1296], ["Ga", 0.1667, 0.6667, 0.173], ["Ga", 0.3333, 1.0, 0.173], ["Ga", 0.1667, 0.1667, 0.173], ["Ga", 0.3333, 0.5, 0.173], ["Ga", 0.5, 0.8333, 0.173], ["Ga", 0.5, 0.3333, 0.173], ["Ga", 0.6667, 0.6667, 0.173], ["Ga", 0.8333, 1.0, 0.173], ["Ga", 0.6667, 0.1667, 0.173], ["Ga", 0.8333, 0.5, 0.173], ["Ga", 0.0, 0.8333, 0.173], ["Ga", 1.0, 0.3333, 0.173], ["N", 0.0, 0.5, 0.1872], ["N", 0.1667, 0.8333, 0.1872], ["N", 0.0, 0.0, 0.1872], ["N", 0.1667, 0.3333, 0.1872], ["N", 0.3333, 0.6667, 0.1872], ["N", 0.3333, 0.1667, 0.1872], ["N", 0.5, 0.5, 0.1872], ["N", 0.6667, 0.8333, 0.1872], ["N", 0.5, 0.0, 0.1872], ["N", 0.6667, 0.3333, 0.1872], ["N", 0.8333, 0.6667, 0.1872], ["N", 0.8333, 0.1667, 0.1872], ["Ga", 0.0, 0.5, 0.2307], ["Ga", 0.1667, 0.8333, 0.2307], ["Ga", 0.0, 0.0, 0.2307], ["Ga", 0.1667, 0.3333, 0.2307], ["Ga", 0.3333, 0.6667, 0.2307], ["Ga", 0.3333, 0.1667, 0.2307], ["Ga", 0.5, 0.5, 0.2307], ["Ga", 0.6667, 0.8333, 0.2307], ["Ga", 0.5, 0.0, 0.2307], ["Ga", 0.6667, 0.3333, 0.2307], ["Ga", 0.8333, 0.6667, 0.2307], ["Ga", 0.8333, 0.1667, 0.2307], ["N", 0.1667, 0.6667, 0.2449], ["N", 0.3333, 1.0, 0.2449], ["N", 0.1667, 0.1667, 0.2449], ["N", 0.3333, 0.5, 0.2449], ["N", 0.5, 0.8333, 0.2449], ["N", 0.5, 0.3333, 0.2449], ["N", 0.6667, 0.6667, 0.2449], ["N", 0.8333, 1.0, 0.2449], ["N", 0.6667, 0.1667, 0.2449], ["N", 0.8333, 0.5, 0.2449], ["N", 0.0, 0.8333, 0.2449], ["N", 1.0, 0.3333, 0.2449], ["H", 0.3333, 1.0, 0.2675], ["H", 0.1667, 0.1667, 0.2675], ["H", 0.3333, 0.5, 0.2675], ["H", 0.5, 0.8333, 0.2675], ["H", 0.6667, 0.6667, 0.2675], ["H", 0.6667, 0.1667, 0.2675], ["H", 0.8333, 0.5, 0.2675], ["H", 0.0, 0.8333, 0.2675], ["H", 1.0, 0.3333, 0.2675], ["Hf", 0.6403, 0.1122, 0.697], ["O", 0.8189, 0.6447, 0.6651], ["O", 0.8749, 0.0796, 0.8062], ["O", 0.0355, 0.1643, 0.7053], ["O", 0.8647, 0.7741, 0.7991], ["Hf", 0.6567, 0.7272, 0.7877], ["O", 0.1455, 0.1055, 0.901], ["O", 0.8425, 0.7011, 0.963], ["O", 0.494, 0.2728, 0.8606], ["Hf", 0.8408, 0.582, 0.8196], ["O", 0.3012, 0.7087, 0.8323], ["O", 0.6282, 0.6208, 0.9081], ["O", 0.6414, 0.5397, 0.8017], ["O", 0.8795, 0.462, 0.857], ["Hf", 0.3488, 0.8112, 0.6864], ["O", 0.0907, 0.8447, 0.8982], ["O", 0.8211, 0.9296, 0.8675], ["O", 0.1092, 0.5909, 0.8922], ["O", 0.2186, 0.6125, 0.7787], ["O", 0.1219, 0.8476, 0.768], ["O", 0.4481, 0.2175, 0.7909], ["O", 0.4975, 0.4983, 0.6654], ["O", 0.5125, 0.9911, 0.6631], ["Hf", 0.8688, 0.9925, 0.6878], ["O", 0.6917, 0.3653, 0.8202], ["O", 0.8001, 0.1816, 0.9605], ["O", 0.8426, 0.2086, 0.8602], ["O", 0.5844, 0.0669, 0.8411], ["Hf", 0.0609, 0.524, 0.75], ["Hf", 0.9988, 0.3116, 0.6907], ["Hf", 0.1872, 0.766, 0.8031], ["Hf", 0.1445, 0.9847, 0.9357], ["O", 0.9645, 0.0135, 0.7587], ["Hf", 0.3336, 0.4935, 0.6922], ["O", 0.388, 0.8852, 0.7792], ["Hf", 0.4787, 0.0626, 0.8022], ["O", 0.8198, 0.3136, 0.7066], ["O", 0.171, 0.3653, 0.6625], ["Ba", 0.3494, 0.85, 0.8773], ["O", 0.2924, 0.9549, 0.8253], ["Ba", 0.0844, 0.9969, 0.8483], ["O", 0.3482, 0.658, 0.6633], ["Ba", 0.6914, 0.3702, 0.7588], ["O", 0.0004, 0.9951, 0.9591], ["O", 0.4487, 0.6247, 0.781], ["Ba", 0.3681, 0.3231, 0.9097], ["O", 0.797, 0.6576, 0.8596], ["Hf", 0.8131, 0.0941, 0.7641], ["O", 0.6674, 0.4855, 0.7085], ["Hf", 0.6785, 0.2666, 0.8604], ["Hf", 0.4898, 0.368, 0.8225], ["O", 0.3321, 0.6655, 0.958], ["O", 0.6611, 0.1302, 0.7782], ["O", 0.9886, 0.4739, 0.6633], ["O", 0.4792, 0.5467, 0.8476], ["Ba", 0.1803, 0.0143, 0.7005], ["Hf", 0.496, 0.3179, 0.6875], ["O", 0.7246, 0.6835, 0.7481], ["Hf", 0.0157, 0.3994, 0.869], ["O", 0.1719, 0.3556, 0.9587], ["O", 0.6437, 0.8788, 0.7647], ["Ba", 0.8532, 0.0389, 0.9218], ["Hf", 0.8467, 0.4996, 0.6872], ["O", 0.5163, 0.5245, 0.9586], ["O", 0.4933, 0.6554, 0.7152], ["O", 0.3233, 0.5328, 0.9093], ["O", 0.2559, 0.7077, 0.7237], ["O", 0.5566, 0.8041, 0.8943], ["O", 0.1796, 0.8487, 0.9582], ["Hf", 0.6837, 0.6744, 0.702], ["O", 0.6292, 0.8095, 0.8273], ["O", 0.9566, 0.5673, 0.7861], ["O", 0.5219, 0.1869, 0.7139], ["O", 0.3494, 0.1757, 0.6615], ["O", 0.149, 0.4131, 0.8403], ["O", 0.8331, 0.5228, 0.9136], ["Hf", 0.7058, 0.5532, 0.9408], ["O", 0.9533, 0.588, 0.7241], ["Hf", 0.1623, 0.4981, 0.9353], ["O", 0.4955, 0.925, 0.7177], ["Hf", 0.94, 0.8271, 0.7572], ["O", 0.2062, 0.8394, 0.6654], ["O", 0.9866, 0.3329, 0.912], ["Hf", 0.8175, 0.3357, 0.9354], ["O", 0.0429, 0.7211, 0.8379], ["O", 0.1574, 0.4475, 0.7178], ["O", 0.0113, 0.9999, 0.66], ["O", 0.3132, 0.1482, 0.9554], ["Ba", 0.1865, 0.2649, 0.7603], ["Hf", 0.3286, 0.5489, 0.8209], ["O", 0.7671, 0.0563, 0.7187], ["Hf", 0.6504, 0.7184, 0.8671], ["O", 0.9577, 0.312, 0.7586], ["Hf", 0.4992, 0.6826, 0.9316], ["O", 0.6946, 0.8243, 0.6676], ["O", 0.6793, 0.372, 0.9604], ["O", 0.9958, 0.4909, 0.9594], ["O", 0.8329, 0.1466, 0.6638], ["O", 0.8856, 0.842, 0.7102], ["O", 0.3151, 0.3581, 0.8082], ["Hf", 0.4283, 0.7672, 0.752], ["O", 0.3542, 0.3407, 0.7124], ["Hf", 0.9693, 0.6568, 0.8832], ["Hf", 0.7516, 0.0201, 0.8391], ["O", 0.6664, 0.3275, 0.663], ["O", 0.6781, 0.233, 0.9037], ["O", 0.644, 0.8327, 0.9578]]}, "structure_after_r2scan": {"lattice_angstrom": [[9.567, 5.524, 0.0], [-9.567, 5.524, 0.0], [0.0, 0.0, 45.034]], "sites_fractional": [["Ga", 0.0014, 0.4952, 0.6226], ["Ga", 0.1708, 0.8319, 0.6246], ["Ga", 0.0034, 0.9977, 0.6207], ["Ga", 0.1675, 0.3318, 0.6223], ["Ga", 0.3351, 0.6615, 0.6219], ["Ga", 0.3344, 0.1646, 0.6214], ["Ga", 0.5018, 0.4987, 0.6233], ["Ga", 0.6686, 0.8284, 0.6259], ["Ga", 0.5019, 0.9987, 0.6222], ["Ga", 0.6678, 0.331, 0.6218], ["Ga", 0.8337, 0.6649, 0.6244], ["Ga", 0.8329, 0.161, 0.6221], ["N", 0.1683, 0.6638, 0.6094], ["N", 0.3346, 0.9971, 0.6084], ["N", 0.1691, 0.1674, 0.6079], ["N", 0.3357, 0.4969, 0.6083], ["N", 0.5035, 0.8304, 0.6096], ["N", 0.5024, 0.3339, 0.6083], ["N", 0.6678, 0.6649, 0.6095], ["N", 0.8315, 0.9938, 0.6087], ["N", 0.6683, 0.1645, 0.6084], ["N", 0.8357, 0.4991, 0.6089], ["N", 0.003, 0.828, 0.6093], ["N", 0.9991, 0.3283, 0.6083], ["Ga", 0.1668, 0.6667, 0.5658], ["Ga", 0.3332, 0.9992, 0.5653], ["Ga", 0.1671, 0.1673, 0.565], ["Ga", 0.3339, 0.4995, 0.5652], ["Ga", 0.5014, 0.833, 0.5659], ["Ga", 0.5004, 0.334, 0.5653], ["Ga", 0.667, 0.6669, 0.566], ["Ga", 0.8322, 0.9986, 0.5655], ["Ga", 0.6669, 0.1665, 0.5652], ["Ga", 0.8337, 0.5005, 0.5657], ["Ga", 0.0004, 0.8317, 0.5658], ["Ga", 0.9998, 0.3327, 0.5652], ["N", 0.0, 0.5, 0.5511], ["N", 0.1667, 0.8333, 0.5511], ["N", 0.0, 0.0, 0.5511], ["N", 0.1667, 0.3333, 0.5511], ["N", 0.3333, 0.6667, 0.5511], ["N", 0.3333, 0.1667, 0.5511], ["N", 0.5, 0.5, 0.5511], ["N", 0.6667, 0.8333, 0.5511], ["N", 0.5, 0.0, 0.5511], ["N", 0.6667, 0.3333, 0.5511], ["N", 0.8333, 0.6667, 0.5511], ["N", 0.8333, 0.1667, 0.5511], ["Ga", 0.0, 0.5, 0.5077], ["Ga", 0.1667, 0.8333, 0.5077], ["Ga", 0.0, 0.0, 0.5077], ["Ga", 0.1667, 0.3333, 0.5077], ["Ga", 0.3333, 0.6667, 0.5077], ["Ga", 0.3333, 0.1667, 0.5077], ["Ga", 0.5, 0.5, 0.5077], ["Ga", 0.6667, 0.8333, 0.5077], ["Ga", 0.5, 0.0, 0.5077], ["Ga", 0.6667, 0.3333, 0.5077], ["Ga", 0.8333, 0.6667, 0.5077], ["Ga", 0.8333, 0.1667, 0.5077], ["N", 0.1667, 0.6667, 0.4935], ["N", 0.3333, 1.0, 0.4935], ["N", 0.1667, 0.1667, 0.4935], ["N", 0.3333, 0.5, 0.4935], ["N", 0.5, 0.8333, 0.4935], ["N", 0.5, 0.3333, 0.4935], ["N", 0.6667, 0.6667, 0.4935], ["N", 0.8333, 1.0, 0.4935], ["N", 0.6667, 0.1667, 0.4935], ["N", 0.8333, 0.5, 0.4935], ["N", 0.0, 0.8333, 0.4935], ["N", 1.0, 0.3333, 0.4935], ["Ga", 0.1667, 0.6667, 0.45], ["Ga", 0.3333, 1.0, 0.45], ["Ga", 0.1667, 0.1667, 0.45], ["Ga", 0.3333, 0.5, 0.45], ["Ga", 0.5, 0.8333, 0.45], ["Ga", 0.5, 0.3333, 0.45], ["Ga", 0.6667, 0.6667, 0.45], ["Ga", 0.8333, 1.0, 0.45], ["Ga", 0.6667, 0.1667, 0.45], ["Ga", 0.8333, 0.5, 0.45], ["Ga", 0.0, 0.8333, 0.45], ["Ga", 1.0, 0.3333, 0.45], ["N", 0.0, 0.5, 0.4358], ["N", 0.1667, 0.8333, 0.4358], ["N", 0.0, 0.0, 0.4358], ["N", 0.1667, 0.3333, 0.4358], ["N", 0.3333, 0.6667, 0.4358], ["N", 0.3333, 0.1667, 0.4358], ["N", 0.5, 0.5, 0.4358], ["N", 0.6667, 0.8333, 0.4358], ["N", 0.5, 0.0, 0.4358], ["N", 0.6667, 0.3333, 0.4358], ["N", 0.8333, 0.6667, 0.4358], ["N", 0.8333, 0.1667, 0.4358], ["Ga", 0.0, 0.5, 0.3923], ["Ga", 0.1667, 0.8333, 0.3923], ["Ga", 0.0, 0.0, 0.3923], ["Ga", 0.1667, 0.3333, 0.3923], ["Ga", 0.3333, 0.6667, 0.3923], ["Ga", 0.3333, 0.1667, 0.3923], ["Ga", 0.5, 0.5, 0.3923], ["Ga", 0.6667, 0.8333, 0.3923], ["Ga", 0.5, 0.0, 0.3923], ["Ga", 0.6667, 0.3333, 0.3923], ["Ga", 0.8333, 0.6667, 0.3923], ["Ga", 0.8333, 0.1667, 0.3923], ["N", 0.1667, 0.6667, 0.3781], ["N", 0.3333, 1.0, 0.3781], ["N", 0.1667, 0.1667, 0.3781], ["N", 0.3333, 0.5, 0.3781], ["N", 0.5, 0.8333, 0.3781], ["N", 0.5, 0.3333, 0.3781], ["N", 0.6667, 0.6667, 0.3781], ["N", 0.8333, 1.0, 0.3781], ["N", 0.6667, 0.1667, 0.3781], ["N", 0.8333, 0.5, 0.3781], ["N", 0.0, 0.8333, 0.3781], ["N", 1.0, 0.3333, 0.3781], ["H", 0.3333, 1.0, 0.3555], ["H", 0.1667, 0.1667, 0.3555], ["H", 0.3333, 0.5, 0.3555], ["H", 0.5, 0.8333, 0.3555], ["H", 0.6667, 0.6667, 0.3555], ["H", 0.6667, 0.1667, 0.3555], ["H", 0.8333, 0.5, 0.3555], ["H", 0.0, 0.8333, 0.3555], ["H", 1.0, 0.3333, 0.3555], ["Ga", 0.9982, 0.5017, 0.0004], ["Ga", 0.1658, 0.8339, 0.9981], ["Ga", 0.9993, 0.0012, 0.9999], ["Ga", 0.1651, 0.3352, 0.999], ["Ga", 0.3308, 0.669, 0.9995], ["Ga", 0.3296, 0.1672, 0.9962], ["Ga", 0.4977, 0.5044, 0.0], ["Ga", 0.6665, 0.8355, 0.9982], ["Ga", 0.4985, 0.0026, 0.007], ["Ga", 0.6644, 0.3397, 0.0015], ["Ga", 0.8375, 0.676, 0.0031], ["Ga", 0.8313, 0.1702, 1.0], ["N", 0.1656, 0.6685, 0.014], ["N", 0.3322, 0.0038, 0.0139], ["N", 0.1668, 0.1696, 0.0134], ["N", 0.3322, 0.5034, 0.0141], ["N", 0.4989, 0.835, 0.0141], ["N", 0.4942, 0.334, 0.0132], ["N", 0.6649, 0.6704, 0.0149], ["N", 0.8313, 0.0025, 0.0133], ["N", 0.6645, 0.1718, 0.0149], ["N", 0.8334, 0.5039, 0.0151], ["N", 0.005, 0.8396, 0.0155], ["N", 0.9982, 0.3343, 0.0145], ["Ga", 0.1665, 0.6672, 0.0572], ["Ga", 0.3309, 0.0007, 0.0576], ["Ga", 0.167, 0.1674, 0.0567], ["Ga", 0.3329, 0.5, 0.0572], ["Ga", 0.5, 0.8316, 0.058], ["Ga", 0.498, 0.3329, 0.0569], ["Ga", 0.666, 0.667, 0.0577], ["Ga", 0.8333, 1.0, 0.0569], ["Ga", 0.668, 0.1687, 0.0585], ["Ga", 0.8341, 0.5008, 0.058], ["Ga", 0.0013, 0.8347, 0.0579], ["Ga", 0.0006, 0.3337, 0.0574], ["N", 0.0, 0.5, 0.0719], ["N", 0.1667, 0.8333, 0.0719], ["N", 0.0, 0.0, 0.0719], ["N", 0.1667, 0.3333, 0.0719], ["N", 0.3333, 0.6667, 0.0719], ["N", 0.3333, 0.1667, 0.0719], ["N", 0.5, 0.5, 0.0719], ["N", 0.6667, 0.8333, 0.0719], ["N", 0.5, 0.0, 0.0719], ["N", 0.6667, 0.3333, 0.0719], ["N", 0.8333, 0.6667, 0.0719], ["N", 0.8333, 0.1667, 0.0719], ["Ga", 0.0, 0.5, 0.1153], ["Ga", 0.1667, 0.8333, 0.1153], ["Ga", 0.0, 0.0, 0.1153], ["Ga", 0.1667, 0.3333, 0.1153], ["Ga", 0.3333, 0.6667, 0.1153], ["Ga", 0.3333, 0.1667, 0.1153], ["Ga", 0.5, 0.5, 0.1153], ["Ga", 0.6667, 0.8333, 0.1153], ["Ga", 0.5, 0.0, 0.1153], ["Ga", 0.6667, 0.3333, 0.1153], ["Ga", 0.8333, 0.6667, 0.1153], ["Ga", 0.8333, 0.1667, 0.1153], ["N", 0.1667, 0.6667, 0.1296], ["N", 0.3333, 1.0, 0.1296], ["N", 0.1667, 0.1667, 0.1296], ["N", 0.3333, 0.5, 0.1296], ["N", 0.5, 0.8333, 0.1296], ["N", 0.5, 0.3333, 0.1296], ["N", 0.6667, 0.6667, 0.1296], ["N", 0.8333, 1.0, 0.1296], ["N", 0.6667, 0.1667, 0.1296], ["N", 0.8333, 0.5, 0.1296], ["N", 0.0, 0.8333, 0.1296], ["N", 1.0, 0.3333, 0.1296], ["Ga", 0.1667, 0.6667, 0.173], ["Ga", 0.3333, 1.0, 0.173], ["Ga", 0.1667, 0.1667, 0.173], ["Ga", 0.3333, 0.5, 0.173], ["Ga", 0.5, 0.8333, 0.173], ["Ga", 0.5, 0.3333, 0.173], ["Ga", 0.6667, 0.6667, 0.173], ["Ga", 0.8333, 1.0, 0.173], ["Ga", 0.6667, 0.1667, 0.173], ["Ga", 0.8333, 0.5, 0.173], ["Ga", 0.0, 0.8333, 0.173], ["Ga", 1.0, 0.3333, 0.173], ["N", 0.0, 0.5, 0.1872], ["N", 0.1667, 0.8333, 0.1872], ["N", 0.0, 0.0, 0.1872], ["N", 0.1667, 0.3333, 0.1872], ["N", 0.3333, 0.6667, 0.1872], ["N", 0.3333, 0.1667, 0.1872], ["N", 0.5, 0.5, 0.1872], ["N", 0.6667, 0.8333, 0.1872], ["N", 0.5, 0.0, 0.1872], ["N", 0.6667, 0.3333, 0.1872], ["N", 0.8333, 0.6667, 0.1872], ["N", 0.8333, 0.1667, 0.1872], ["Ga", 0.0, 0.5, 0.2307], ["Ga", 0.1667, 0.8333, 0.2307], ["Ga", 0.0, 0.0, 0.2307], ["Ga", 0.1667, 0.3333, 0.2307], ["Ga", 0.3333, 0.6667, 0.2307], ["Ga", 0.3333, 0.1667, 0.2307], ["Ga", 0.5, 0.5, 0.2307], ["Ga", 0.6667, 0.8333, 0.2307], ["Ga", 0.5, 0.0, 0.2307], ["Ga", 0.6667, 0.3333, 0.2307], ["Ga", 0.8333, 0.6667, 0.2307], ["Ga", 0.8333, 0.1667, 0.2307], ["N", 0.1667, 0.6667, 0.2449], ["N", 0.3333, 1.0, 0.2449], ["N", 0.1667, 0.1667, 0.2449], ["N", 0.3333, 0.5, 0.2449], ["N", 0.5, 0.8333, 0.2449], ["N", 0.5, 0.3333, 0.2449], ["N", 0.6667, 0.6667, 0.2449], ["N", 0.8333, 1.0, 0.2449], ["N", 0.6667, 0.1667, 0.2449], ["N", 0.8333, 0.5, 0.2449], ["N", 0.0, 0.8333, 0.2449], ["N", 1.0, 0.3333, 0.2449], ["H", 0.3333, 1.0, 0.2675], ["H", 0.1667, 0.1667, 0.2675], ["H", 0.3333, 0.5, 0.2675], ["H", 0.5, 0.8333, 0.2675], ["H", 0.6667, 0.6667, 0.2675], ["H", 0.6667, 0.1667, 0.2675], ["H", 0.8333, 0.5, 0.2675], ["H", 0.0, 0.8333, 0.2675], ["H", 1.0, 0.3333, 0.2675], ["Hf", 0.635, 0.1085, 0.6972], ["O", 0.8163, 0.6422, 0.6651], ["O", 0.8706, 0.0767, 0.8062], ["O", 0.0309, 0.1619, 0.7058], ["O", 0.8628, 0.7748, 0.7994], ["Hf", 0.6543, 0.7266, 0.7879], ["O", 0.1394, 0.1045, 0.9015], ["O", 0.8403, 0.7, 0.963], ["O", 0.4944, 0.2726, 0.8608], ["Hf", 0.8399, 0.5828, 0.8197], ["O", 0.2953, 0.7038, 0.8325], ["O", 0.6283, 0.6217, 0.9084], ["O", 0.6401, 0.5394, 0.8018], ["O", 0.8788, 0.4618, 0.8571], ["Hf", 0.3449, 0.8087, 0.6864], ["O", 0.0916, 0.8441, 0.8985], ["O", 0.8188, 0.9289, 0.8675], ["O", 0.108, 0.5888, 0.8925], ["O", 0.2163, 0.6099, 0.7784], ["O", 0.1188, 0.8458, 0.7678], ["O", 0.4465, 0.2161, 0.791], ["O", 0.494, 0.4957, 0.6654], ["O", 0.5088, 0.9889, 0.6631], ["Hf", 0.8652, 0.9901, 0.6879], ["O", 0.6916, 0.3654, 0.8203], ["O", 0.7981, 0.1811, 0.9606], ["O", 0.841, 0.2064, 0.8601], ["O", 0.5812, 0.0648, 0.8409], ["Hf", 0.0594, 0.5228, 0.7497], ["Hf", 0.9942, 0.3087, 0.6909], ["Hf", 0.1836, 0.7622, 0.8029], ["Hf", 0.1436, 0.9845, 0.9357], ["O", 0.962, 0.0121, 0.759], ["Hf", 0.3298, 0.49, 0.6922], ["O", 0.3842, 0.8817, 0.7793], ["Hf", 0.4741, 0.0593, 0.8021], ["O", 0.8144, 0.3106, 0.7068], ["O", 0.1666, 0.3621, 0.6627], ["Ba", 0.3459, 0.8477, 0.8767], ["O", 0.2889, 0.9518, 0.8253], ["Ba", 0.0783, 0.991, 0.8481], ["O", 0.3454, 0.6559, 0.6635], ["Ba", 0.6901, 0.3677, 0.7589], ["O", 0.9997, 0.9945, 0.9593], ["O", 0.4464, 0.6228, 0.7815], ["Ba", 0.3647, 0.3219, 0.9088], ["O", 0.7968, 0.6579, 0.86], ["Hf", 0.8097, 0.0919, 0.7641], ["O", 0.6635, 0.4831, 0.7088], ["Hf", 0.6781, 0.2651, 0.86], ["Hf", 0.4894, 0.3677, 0.8225], ["O", 0.3304, 0.6646, 0.9582], ["O", 0.6572, 0.1267, 0.7782], ["O", 0.9852, 0.4725, 0.6635], ["O", 0.4782, 0.5448, 0.8484], ["Ba", 0.1784, 0.0163, 0.701], ["Hf", 0.493, 0.3156, 0.6877], ["O", 0.7211, 0.6813, 0.7484], ["Hf", 0.013, 0.3976, 0.8689], ["O", 0.1685, 0.3544, 0.9589], ["O", 0.6398, 0.8766, 0.7648], ["Ba", 0.8554, 0.0412, 0.9209], ["Hf", 0.8424, 0.4965, 0.6875], ["O", 0.515, 0.5231, 0.9587], ["O", 0.4881, 0.651, 0.7155], ["O", 0.3232, 0.5313, 0.9097], ["O", 0.2514, 0.7041, 0.7235], ["O", 0.5553, 0.8033, 0.8947], ["O", 0.178, 0.8484, 0.9586], ["Hf", 0.6794, 0.6716, 0.7025], ["O", 0.6252, 0.8069, 0.8277], ["O", 0.9588, 0.5696, 0.7868], ["O", 0.5169, 0.184, 0.7142], ["O", 0.3471, 0.1738, 0.6615], ["O", 0.15, 0.4107, 0.8416], ["O", 0.8324, 0.5228, 0.9139], ["Hf", 0.7044, 0.5519, 0.9408], ["O", 0.9471, 0.5837, 0.7247], ["Hf", 0.1611, 0.4979, 0.9351], ["O", 0.4908, 0.9218, 0.7178], ["Hf", 0.937, 0.8256, 0.7573], ["O", 0.2032, 0.8383, 0.6655], ["O", 0.9848, 0.3319, 0.9121], ["Hf", 0.8164, 0.3353, 0.9352], ["O", 0.0419, 0.7209, 0.8384], ["O", 0.1539, 0.444, 0.7179], ["O", 0.0095, 0.9999, 0.6604], ["O", 0.3127, 0.1477, 0.9555], ["Ba", 0.1844, 0.265, 0.7602], ["Hf", 0.3285, 0.5469, 0.8215], ["O", 0.764, 0.0547, 0.7186], ["Hf", 0.6501, 0.7182, 0.8674], ["O", 0.9534, 0.3104, 0.7586], ["Hf", 0.4988, 0.6826, 0.9318], ["O", 0.6914, 0.8222, 0.6677], ["O", 0.6781, 0.3713, 0.9605], ["O", 0.9951, 0.4913, 0.9594], ["O", 0.8302, 0.1444, 0.6638], ["O", 0.8816, 0.8403, 0.7105], ["O", 0.3137, 0.3567, 0.8085], ["Hf", 0.4245, 0.7636, 0.7521], ["O", 0.3499, 0.3369, 0.7123], ["Hf", 0.9696, 0.6561, 0.8833], ["Hf", 0.7476, 0.0178, 0.839], ["O", 0.6627, 0.3257, 0.6629], ["O", 0.6783, 0.2327, 0.9035], ["O", 0.6427, 0.8337, 0.9581]]}, "definitions": "The barrier for holes is the channel's valence edge less the insulator's, and that for electrons is the insulator's conduction edge less the channel's. By our own rule, the glass's valence edge passes over one filled level for every 20 anions, which in oxides usually puts it 0.2 to 0.7 eV under the highest, and with nitrogen can put it further. Its conduction edge passes over up to as many empty levels that are spread over fewer than ten atoms.", "run_times": ["r²SCAN and HSE06 on the channel's crystal (4 atoms): 11 s on 16 vCPUs (Intel Xeon).", "melt, quench and vibrations of the glass with PET-MAD, 6 runs (98 atoms): 853 to 956 s each on 4 vCPUs (Intel Xeon).", "r²SCAN relaxation of the glass in the DFT code, 6 runs (98 atoms): 169 to 1,075 s each on 16 vCPUs (AMD EPYC, Intel Xeon).", "levels of the glass in the DFT code, once with HSE06 and twice with dielectric-dependent PBE0, 6 runs (98 atoms): 490 to 875 s each on 16 vCPUs (AMD EPYC, Intel Xeon).", "melt and quench of the insulator on the channel with PET-MAD, 10 runs (275 atoms): 776 to 3,564 s each on 16 vCPUs (AMD EPYC, Intel Xeon).", "r²SCAN relaxation of the stack in the DFT code, 10 runs (365 atoms): 426 to 1,045 s each on 16 vCPUs (AMD EPYC, Intel Xeon)."]}